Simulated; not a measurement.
{"formula": "TlCr(SeO4)2", "space_group": "P-3", "property": "orbital make-up of the electronic states", "method": {"name": "r²SCAN, with Löwdin's projections of the states", "program": "our DFT code", "known_error": "In our tests on 61 crystals, our DFT code and VASP agreed within 0.05 eV on a centre and 1 point on a share nine times in ten, but another choice of orbitals often changes a share by 10 to 60% of itself, and typically moves a centre by 0.1 eV, or by 0.3 for an early metal's d and 0.7 for a metal's p."}, "notes": ["Our DFT code projects the states on free atoms' orbitals, made orthogonal by Löwdin's method, and our own script averages over energy, so counts and shares are approximate.", "A shell's centre is the mean energy of the middle 80% of its filled states, over all its element's atoms, and its marks are the means around their 10% and 90% points. Its count includes its share of the bonds, so a formally empty shell has one too.", "What a shell has below the lowest energy that is counted, as in the 2s bands of N, O and F, is left out, so its count can be short.", "Energies are from the valence-band top, and states are counted down to −12 eV, or −17 for Tl 6s. A shell may have gaps between its marks, so its centre is a mean and needn't be a level. Weight in a distant band can pull a mark far out, and the centre too.", "The shares of the highest filled and the lowest empty state are means over any states that are degenerate with them. Those within 0.3 eV can differ, since a flatter band nearby can outweigh that state.", "The rest of the states lies in shells that aren't named, such as most elements' outer s, or in no orbital, as between the atoms. Most metals' empty p shells aren't projected on, so their neighbours' counts and shares take in part of that weight.", "These states are calculated without spin–orbit coupling, which would split Se 4p and Tl 6p.", "The remaining notes are on the crystal's structure and ground state.", "r²SCAN can choose the wrong magnetic order, or give one to a crystal that really has none."], "caution": "The crystal's structure or ground state is in some doubt; see the notes after the results.", "structure": {"cell": {"a": 4.945, "c": 8.528}, "sites": [["Tl", "1a", 0, 0, 0], ["Cr", "1b", 0, 0, 0.5], ["Se", "2d", "1/3", "2/3", 0.2998], ["O", "2d", "1/3", "2/3", 0.1097], ["O", "6g", 0.0323, 0.3342, 0.3616]], "relaxed_in": "r²SCAN", "starting_structure": "a calculated one, made by putting other elements into a structure from the Materials Project or the Crystallography Open Database and relaxing it with the learned potential PET-OMat"}, "values": {"filled_shells": {"Tl 6s": {"electrons_per_atom": 2.0, "centre_eV": -2.71, "lower_mark_eV": -4.6, "upper_mark_eV": -0.9}, "Tl 6p": {"electrons_per_atom": 0.4, "centre_eV": -3.26, "lower_mark_eV": -6.9, "upper_mark_eV": -1.6}, "Cr 3d": {"electrons_per_atom": 4.0, "centre_eV": -1.99, "lower_mark_eV": -6.1, "upper_mark_eV": -0.1}, "Se 4p": {"electrons_per_atom": 1.4, "centre_eV": -6.53, "lower_mark_eV": -7.4, "upper_mark_eV": -4.0}, "O 2p": {"electrons_per_atom": 4.9, "centre_eV": -3.42, "lower_mark_eV": -7.3, "upper_mark_eV": -1.5}}, "shares_within_0.3_eV_of_the_valence_band_top_percent": {"Cr 3d": 62, "O 2p": 32, "Se 4p": 1, "Tl 6p": 1, "Tl 6s": 1, "the rest": 3}, "shares_within_0.3_eV_of_the_conduction_band_bottom_percent": {"Cr 3d": 56, "O 2p": 22, "Tl 6p": 2, "Se 4p": 2, "the rest": 18}, "shares_of_the_highest_filled_state_percent": {"Cr 3d": 61, "O 2p": 35, "Tl 6p": 1, "the rest": 3}, "shares_of_the_lowest_empty_state_percent": {"Cr 3d": 53, "O 2p": 21, "Tl 6p": 5, "Se 4p": 1, "the rest": 20}}, "ground_state": {"method": "r²SCAN", "program": "our DFT code", "energy_above_hull_meV_per_atom": 8, "magnetic_order": "antiferromagnetic", "kind_of_order_is_decided_in_this_method": false}, "notes_on_the_results": {"notes": ["The remaining notes are on the crystal's structure and ground state.", "The magnetic order is undecided, since the lowest states are too close to rank with confidence.", "Without a U, the gap in r²SCAN of a compound with moments on an open d shell can be several times too narrow."]}, "run_times": {"this_property": ["Our DFT code, r²SCAN single point with density of states (24 atoms, 72 k-points, 672-point k-mesh for the density of states, spin-polarised): 1.7 min on 16 vCPUs (Intel Xeon)."]}}